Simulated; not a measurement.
{"formula": "Yb3Pt3TlPb2", "space_group": "Amm2", "property": "core-level shift in X-ray photoemission", "of": {"line": "Pb 4f", "reference": "lead, in space group 225"}, "method": {"name": "r²SCAN without spin–orbit coupling, with a core electron lifted to the Fermi level on one atom in a supercell of 72 atoms, and the valence electrons relaxed (ΔSCF). Our own script subtracts the reference crystal's result", "program": "VASP 6.6.1", "known_error": "In our tests on 43 lines of metals it missed the measured shifts by 0.3 eV on average, and Pd's and Pt's in intermetallics were about 0.6 too high."}, "notes": ["A positive shift is a higher binding energy than the reference's. The initial-state part is from the level's depth in the ground state, and the screening part is positive where the hole is screened less well than in the reference. Satellites, vibrations and surfaces are left out.", "The level's depth is from the crystal's own cell, and the screening part from two runs of the supercell with the same settings, with the hole and without. There the hole's atom is a species of its own, and the others may have softer PAW files.", "The reference was calculated at its measured structure.", "The remaining notes are on the crystal's structure and ground state.", "r²SCAN binds trivalent Yb too weakly, by about 0.6 eV for each Yb atom beyond its usual error, and divalent YbCl₂ by 0.4, in our tests against measurement. It also puts Yb's filled 4f levels too high, which narrows the gap of a compound of divalent Yb or closes it."], "caution": "The crystal's structure or ground state is in some doubt; see the notes after the results.", "values": {"binding_energy_from_the_fermi_level_eV": 136.58, "binding_energy_shift_eV": -0.32, "initial_state_part_eV": -0.27, "screening_part_eV": -0.04, "counted_from": "the Fermi level", "reference_counted_from": "the Fermi level"}, "structure": {"cell": {"a": 3.923, "b": 13.38, "c": 7.733}, "sites": [["Yb", "2a", 0, 0, 0], ["Yb", "4d", 0, 0.1997, 0.39], ["Pt", "2a", 0, 0, 0.5946], ["Pt", "4e", 0.5, 0.1676, 0.092], ["Tl", "2b", 0.5, 0, 0.3248], ["Pb", "4e", 0.5, 0.1325, 0.7259]], "relaxed_in": "r²SCAN", "starting_structure": "a calculated one from the Open Quantum Materials Database"}, "ground_state": {"method": "r²SCAN", "program": "our DFT code", "energy_above_hull_meV_per_atom": 1, "magnetic_order": "none"}, "notes_on_the_results": {"notes": ["The f states of Yb are treated as ordinary bands, without spin–orbit coupling or a correction for their correlation. If they lie at the Fermi level, both the hole's screening and the energy, which is counted from there, are less sure than usual. This treatment puts Yb's 4f level so high that some semiconductors with Yb come out as metals. For the hole's screening alone, Yb is taken as divalent, with its 4f electrons held in the core.", "The remaining notes are on the crystal's structure and ground state.", "Spin–orbit coupling takes the ground state's density of states at the Fermi level from 0.91 to 1.94 per eV per atom. So large a change may come from a sharp peak, and is then unreliable."]}, "run_times": {"this_property": ["VASP, r²SCAN ground state with its core levels, 2 runs: 14 s (1 atom, 19×19×19 k-mesh) and 67 min (9 atoms, 480 k-points) on 16 vCPUs (AMD EPYC).", "VASP, r²SCAN ΔSCF core-level binding energy from a ground state and a core-hole run, 2 runs: 1.8 min (27 atoms, 3×3×3 k-mesh) and 32 min (72 atoms, 16 k-points) on 16 vCPUs.", "Together these used 27 vCPU-hours.", "Its runs, timed or not, include those on its reference."]}}